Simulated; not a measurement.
{"formula": "RbK2Au3As2", "space_group": "R-3m", "property": "spin–orbit splittings at the band edges", "method": {"name": "r²SCAN with spin–orbit coupling", "program": "dft", "known_error": "In our tests on 11 semiconductors with no atom heavier than tellurium, r²SCAN's split-off energies were typically 5% under the measured ones (in Carrier and Wei, arXiv:cond-mat/0403409), while its gaps are usually too narrow, and its spin splittings have had only one test against measurement (Sakano et al., arXiv:1205.3005)."}, "notes": ["The bands, and so the gap, were made self-consistent with spin–orbit coupling, with no atom moved.", "The crystal has an inversion, which with time reversal keeps every level twofold, so no band's spins are split.", "Coordinates of k are in the reciprocal axes of the conventional cell.", "The remaining notes are on the crystal's structure and ground state.", "The gap in r²SCAN+rVV10 is typically 20 to 30% too narrow, by our tests.", "With spin–orbit coupling a gap in r²SCAN+rVV10 is usually too narrow, so it needn't be nearer the real one than the gap without."], "values": {"r²SCAN_gap_without_the_coupling_eV": 1.15, "r²SCAN_gap_with_the_coupling_eV": 0.87, "valence_top_at": "zone-boundary point k = (0, 0, 1.5)", "conduction_bottom_at": "zone-boundary point k = (0, 0, 1.5)", "valence_spin_splitting_meV": 0, "valence_spin_splitting_coefficient_α_eV_Å": 0, "conduction_spin_splitting_meV": 0, "conduction_spin_splitting_coefficient_α_eV_Å": 0}, "structure": {"cell": {"a": 6.089, "c": 20.375}, "sites": [["Rb", "3a", 0, 0, 0], ["K", "6c", 0, 0, 0.4154], ["Au", "9d", 0.5, 0, 0.5], ["As", "6c", 0, 0, 0.2547]], "relaxed_in": "r²SCAN+rVV10", "starting_structure": "a calculated one, made by putting other elements into a structure from the Materials Project or the Crystallography Open Database and relaxing it with the learned potential PET-OMat"}, "ground_state": {"method": "r²SCAN+rVV10", "program": "dft", "energy_above_hull_meV_per_atom": 0, "magnetic_order": "none"}, "notes_on_the_results": {"notes": ["Without the coupling, neither edge is a threefold level that lies clear of the other bands, so no split-off energy is given."]}, "run_times": {"this_property": ["r²SCAN single point, 2 runs (8 atoms): 6 s (50 k-points) and 12 s (196 k-points) on 4 vCPUs (Intel Xeon).", "r²SCAN single point with band energies, 2 runs (8 atoms, 50 k-points): 8 s (bands at 12 k-points) and 15 s (bands at 48 k-points) on 4 vCPUs (Intel Xeon).", "r²SCAN+SOC single point with band energies (8 atoms, 50 k-points, with a search for the band edges over many further k-points): 7 s on 16 vCPUs (AMD EPYC).", "Together these used 4.6 vCPU-minutes."]}}